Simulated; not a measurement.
{"material": "amorphous SiO₂/largely crystalline HfO₂ with an oxide layer of 50% La and 50% Mo", "family": "dipole layers between amorphous silica and largely crystalline hafnia", "design": {"dopant": "La", "codopant": "Mo", "share": 50}, "added_cations_1e14_per_cm2": {"La": 3.63, "Mo": 3.63}, "method": "Learned potentials made this structure. NEP89 quenched the two films, and PET-MAD relaxed them, and then, with every mass set to 25 u, melted the middle of the stack at 5000 K, held it at 3200 K for 4.5 ps, cooled it to 1400 K in 9 ps and then to 100 K, and relaxed it. r²SCAN at 500 eV (PAW, Γ point, dipole correction) then relaxed it for up to 12 steps, towards 0.12 eV/Å. Atoms tagged 0 stayed where the potentials put them, and those tagged 2 moved as one body. The undoped stacks' and crystalline oxides' values were calculated beforehand in the DFT code, with the same PAW files. A threshold shift is the vacuum step of a blank, which is the same stack with a layer of HfO₂, less this stack's.", "check_against_measurements": "This method missed its check: for six elements, differences between mean shifts were 0.32 V off, where 0.25 was allowed and predicting no change gives 0.44. That supports a large change's direction, and not its size. The other quantities are unchecked. No measured shift was compared for Mo.", "limits": "There is no silicon channel, gate metal or fixed charge, and the layer was put at the interface by hand. The potentials have no explicit long-range electrostatics. PET-MAD's energies favour large dipoles more than r²SCAN's do, so it probably exaggerates differences between layers. The slab's free faces can set its gap. The melt's height is fixed by an assumed volume for each oxide, which the added thickness mostly repeats.", "note": "This is one small glass. Its step scatters from glass to glass by 0.6 to 1.2 V, depending on the layer, so only the mean of many is a prediction. A state's shares are as the DFT code divides it among the atoms, and another division would give other shares.", "zero_of_the_shifts": "The blank only adds HfO₂ to HfO₂, which should shift nothing, yet its vacuum step lies 0.26 ± 0.05 V from that of the stack with no layer, for an unknown cause. So the zero of these shifts is unsure by about that much, and those from the blank were mostly more negative than the measured ones.", "threshold_shift_of_all_cells_V": {"mean": -0.446, "standard_error": 0.066, "cells": 127, "mean_from_the_stack_with_no_layer": -0.179}, "r2SCAN": {"vacuum_step_hafnia_less_silica_eV": -0.938, "slab_gap_eV": 2.466, "highest_filled_state_shares": {"O": 0.95, "Si": 0.0, "Hf": 0.05, "Mo": 0.0, "La": 0.0}, "lowest_empty_state_shares": {"O": 0.39, "Si": 0.01, "Hf": 0.02, "Mo": 0.58, "La": 0.0}, "threshold_shift_V": -0.485, "largest_force_left_eV_per_angstrom": 0.119, "dopants": {"La": {"effective_coordination_number": 5.29, "oxygen_bond_angstrom": 2.396, "share_of_its_oxygens_on_Si": 0.28, "share_of_its_oxygens_on_Hf": 0.33}, "Mo": {"effective_coordination_number": 4.0, "oxygen_bond_angstrom": 1.78, "share_of_its_oxygens_on_Si": 0.12, "share_of_its_oxygens_on_Hf": 0.41}}, "Si_O_Si_bridges": 44, "oxygens_on_one_Si": 8, "O_O_bonds": 0}, "structure_from_the_learned_potentials": {"cell_angstrom": [10.5, 10.5, 30.0], "elements": "O O Si O O O O O O Si Si O Si Si Si O O O Si O O O Si O O O Si Si O O Si O O O Si O Si O O Si O O O O O Si O Si O Si Si O O Si Si Si O O O O O Si O O O O Si Si O O O O Hf Hf O Hf O O Hf O Hf O O Hf Hf O Hf O Hf O O O O O O Hf O O O O O Hf O Hf O O Hf Hf O O Hf O O O O O O O O O Hf O O O O Hf O O Hf Hf Hf O O Hf O Hf Hf O O O O O Hf O O Mo O Mo Mo O O O La O O La La Mo O O O O O O O O O O O La", "tags": "10000100011111010100010000011110100100011101110110011100100100010010101011121212111122212122221111112211112121212221212212112212111122222222112211111111111111111111111111", "positions_angstrom": [[5.257, 4.59, 10.1], [2.27, 1.735, 8.342], [4.449, 5.534, 6.145], [8.019, 7.15, 5.152], [8.524, 3.012, 6.377], [8.188, 3.59, 11.003], [5.318, 6.712, 5.404], [0.569, 9.319, 8.592], [6.514, 10.289, 7.642], [2.966, 0.786, 9.534], [1.193, 7.634, 12.122], [5.853, 8.593, 9.667], [9.751, 1.189, 14.155], [1.691, 0.225, 12.355], [6.81, 8.898, 8.46], [6.733, 0.896, 17.396], [5.598, 1.404, 5.78], [8.33, 9.053, 9.081], [6.651, 0.181, 6.044], [6.735, 7.722, 7.35], [9.37, 0.597, 7.796], [4.324, 7.058, 11.001], [8.494, 4.187, 7.489], [1.124, 5.967, 8.268], [9.398, 8.479, 6.843], [2.342, 7.92, 7.121], [1.857, 1.486, 6.755], [9.628, 3.483, 10.13], [4.468, 1.131, 10.145], [4.218, 4.796, 12.431], [8.358, 2.011, 11.533], [7.057, 4.287, 8.19], [2.782, 0.842, 13.389], [2.818, 5.676, 6.051], [5.484, 4.293, 8.534], [4.82, 0.387, 15.041], [4.62, 2.615, 6.277], [8.17, 0.663, 5.608], [8.886, 5.684, 7.073], [5.511, 8.168, 11.177], [2.057, 6.652, 13.013], [6.562, 7.596, 12.223], [1.88, 10.378, 6.523], [7.765, 3.576, 18.769], [0.218, 4.613, 10.511], [1.277, 5.7, 9.862], [4.791, 5.529, 7.74], [4.144, 1.473, 14.019], [5.134, 9.68, 11.832], [1.972, 9.331, 7.756], [1.638, 6.504, 6.801], [0.235, 0.506, 13.038], [1.799, 9.126, 12.205], [4.122, 5.427, 10.966], [9.27, 1.555, 6.473], [6.573, 7.714, 5.73], [1.066, 7.126, 10.585], [0.367, 1.914, 6.196], [4.869, 4.063, 5.545], [7.058, 1.095, 11.118], [4.868, 2.918, 7.879], [9.285, 6.987, 6.191], [3.149, 9.836, 8.748], [9.757, 1.9, 10.647], [9.59, 3.572, 8.517], [6.321, 9.27, 5.258], [5.458, 0.739, 11.388], [9.541, 9.507, 8.099], [1.991, 0.806, 10.851], [3.066, 2.214, 5.958], [2.736, 5.114, 10.192], [0.346, 6.641, 5.8], [10.276, 1.589, 19.563], [8.279, 4.434, 20.84], [10.114, 0.417, 21.221], [3.078, 0.7, 23.31], [3.122, 5.68, 21.256], [8.327, 9.792, 22.832], [4.765, 9.538, 20.68], [6.576, 7.387, 24.845], [8.346, 9.546, 20.591], [2.523, 1.61, 17.088], [9.97, 5.608, 21.187], [4.983, 10.33, 16.978], [10.077, 5.948, 23.322], [3.073, 4.574, 24.795], [8.331, 3.283, 24.418], [6.602, 8.501, 20.647], [4.829, 8.535, 24.416], [6.015, 8.763, 16.637], [1.329, 7.064, 23.029], [4.826, 1.819, 23.025], [4.828, 7.066, 23.027], [3.075, 9.824, 24.778], [7.362, 3.491, 15.757], [8.592, 10.49, 17.194], [0.319, 2.109, 15.081], [1.405, 0.369, 19.38], [10.03, 1.4, 17.51], [7.91, 5.905, 17.16], [10.076, 7.386, 24.844], [3.078, 5.947, 23.322], [9.975, 3.197, 20.658], [3.045, 1.754, 19.506], [6.423, 0.475, 21.063], [1.605, 5.657, 19.172], [6.577, 5.95, 23.319], [1.204, 9.392, 20.776], [10.081, 2.134, 24.838], [4.714, 0.424, 19.009], [8.328, 8.538, 24.417], [6.627, 3.13, 20.956], [8.332, 4.542, 22.839], [1.332, 1.818, 23.02], [1.323, 9.79, 22.831], [8.206, 7.76, 14.889], [6.58, 9.83, 24.788], [4.495, 8.355, 18.969], [4.833, 9.791, 22.832], [10.082, 4.576, 24.796], [3.119, 6.868, 19.616], [3.078, 2.13, 24.845], [6.676, 5.671, 21.059], [8.389, 0.835, 19.363], [4.823, 4.54, 22.839], [4.827, 3.283, 24.42], [5.172, 5.981, 14.739], [6.578, 4.577, 24.79], [6.453, 1.734, 19.462], [4.849, 4.343, 20.679], [1.211, 4.478, 20.632], [1.286, 2.907, 18.826], [8.326, 7.067, 23.028], [10.079, 0.699, 23.312], [6.577, 2.136, 24.841], [1.328, 8.534, 24.416], [6.577, 0.701, 23.313], [3.08, 7.384, 24.848], [10.077, 9.828, 24.787], [8.329, 1.818, 23.025], [3.246, 0.521, 21.15], [1.878, 4.059, 16.337], [1.33, 3.282, 24.418], [1.328, 4.538, 22.837], [2.017, 7.117, 16.256], [8.232, 4.196, 17.096], [4.785, 2.899, 19.167], [1.608, 8.589, 17.077], [1.108, 2.587, 16.76], [2.924, 3.23, 20.833], [5.185, 1.654, 12.718], [8.162, 5.384, 13.359], [6.51, 7.297, 18.635], [10.123, 7.653, 12.663], [9.953, 3.972, 17.001], [2.914, 5.316, 14.528], [6.108, 4.129, 13.625], [9.217, 6.662, 13.94], [3.001, 8.381, 21.042], [10.406, 5.903, 14.895], [2.998, 9.641, 16.714], [9.992, 8.452, 20.696], [4.716, 5.682, 19.183], [8.861, 0.323, 15.172], [8.653, 1.972, 13.145], [8.272, 8.992, 18.509], [1.632, 8.267, 18.851], [4.098, 2.972, 14.586], [0.031, 9.242, 16.669], [5.926, 8.077, 14.374]]}, "structure_after_r2SCAN": {"cell_angstrom": [10.5, 10.5, 30.0], "elements": "O O Si O O O O O O Si Si O Si Si Si O O O Si O O O Si O O O Si Si O O Si O O O Si O Si O O Si O O O O O Si O Si O Si Si O O Si Si Si O O O O O Si O O O O Si Si O O O O Hf Hf O Hf O O Hf O Hf O O Hf Hf O Hf O Hf O O O O O O Hf O O O O O Hf O Hf O O Hf Hf O O Hf O O O O O O O O O Hf O O O O Hf O O Hf Hf Hf O O Hf O Hf Hf O O O O O Hf O O Mo O Mo Mo O O O La O O La La Mo O O O O O O O O O O O La", "tags": "10000100011111010100010000011110100100011101110110011100100100010010101011121212111122212122221111112211112121212221212212112212111122222222112211111111111111111111111111", "positions_angstrom": [[5.249, 4.586, 10.096], [2.27, 1.735, 8.342], [4.449, 5.534, 6.145], [8.019, 7.15, 5.152], [8.524, 3.012, 6.377], [8.123, 3.566, 10.943], [5.318, 6.712, 5.404], [0.569, 9.319, 8.592], [6.514, 10.289, 7.642], [2.934, 0.774, 9.528], [1.177, 7.618, 12.141], [5.786, 8.584, 9.6], [9.607, 1.1, 14.015], [1.629, 0.198, 12.315], [6.81, 8.898, 8.46], [6.477, 0.744, 17.192], [5.598, 1.404, 5.78], [8.326, 9.051, 9.084], [6.651, 0.181, 6.044], [6.735, 7.722, 7.35], [9.37, 0.597, 7.796], [4.255, 7.029, 10.942], [8.494, 4.187, 7.489], [1.124, 5.967, 8.268], [9.398, 8.479, 6.843], [2.342, 7.92, 7.121], [1.857, 1.486, 6.755], [9.596, 3.494, 10.125], [4.42, 1.133, 10.14], [4.148, 4.745, 12.378], [8.295, 1.969, 11.419], [7.057, 4.287, 8.19], [2.69, 0.914, 13.312], [2.818, 5.676, 6.051], [5.484, 4.293, 8.534], [4.669, 0.263, 14.922], [4.62, 2.615, 6.277], [8.17, 0.663, 5.608], [8.886, 5.684, 7.073], [5.461, 8.12, 11.091], [2.018, 6.61, 13.024], [6.536, 7.517, 12.085], [1.88, 10.378, 6.523], [7.504, 3.449, 18.519], [0.169, 4.634, 10.52], [1.25, 5.698, 9.862], [4.791, 5.529, 7.74], [4.097, 1.44, 13.949], [5.105, 9.629, 11.774], [1.972, 9.331, 7.756], [1.638, 6.504, 6.801], [0.138, 0.427, 12.934], [1.829, 9.099, 12.234], [4.07, 5.394, 10.928], [9.27, 1.555, 6.473], [6.573, 7.714, 5.73], [1.071, 7.122, 10.593], [0.367, 1.914, 6.196], [4.869, 4.063, 5.545], [7.011, 1.044, 10.989], [4.868, 2.918, 7.879], [9.285, 6.987, 6.191], [3.149, 9.836, 8.748], [9.725, 1.899, 10.59], [9.59, 3.572, 8.517], [6.321, 9.27, 5.258], [5.428, 0.692, 11.339], [9.541, 9.507, 8.099], [1.92, 0.756, 10.803], [3.066, 2.214, 5.958], [2.697, 5.058, 10.151], [0.346, 6.641, 5.8], [9.984, 1.496, 19.333], [7.998, 4.342, 20.594], [9.826, 0.314, 20.971], [2.784, 0.596, 23.05], [2.84, 5.599, 20.98], [8.034, 9.687, 22.572], [4.494, 9.437, 20.435], [6.282, 7.282, 24.585], [8.09, 9.441, 20.344], [2.297, 1.555, 16.95], [9.683, 5.518, 20.921], [4.728, 10.152, 16.854], [9.783, 5.843, 23.062], [2.78, 4.469, 24.535], [8.037, 3.178, 24.158], [6.322, 8.414, 20.38], [4.535, 8.43, 24.156], [5.79, 8.614, 16.449], [1.035, 6.959, 22.769], [4.532, 1.714, 22.765], [4.534, 6.961, 22.767], [2.782, 9.72, 24.518], [7.282, 3.306, 15.517], [8.336, 10.368, 16.968], [0.12, 2.053, 14.926], [1.123, 0.304, 19.149], [9.771, 1.284, 17.288], [7.638, 5.773, 16.891], [9.782, 7.281, 24.584], [2.784, 5.842, 23.062], [9.677, 3.104, 20.419], [2.772, 1.67, 19.27], [6.141, 0.381, 20.834], [1.32, 5.591, 18.907], [6.283, 5.846, 23.059], [0.948, 9.308, 20.528], [9.788, 2.029, 24.578], [4.45, 0.35, 18.807], [8.034, 8.433, 24.157], [6.353, 3.036, 20.709], [8.039, 4.438, 22.579], [1.038, 1.713, 22.76], [1.029, 9.685, 22.571], [8.015, 7.888, 14.752], [6.286, 9.725, 24.528], [4.226, 8.306, 18.662], [4.539, 9.686, 22.572], [9.788, 4.471, 24.536], [2.847, 6.78, 19.335], [2.784, 2.026, 24.585], [6.384, 5.577, 20.783], [8.112, 0.718, 19.132], [4.529, 4.435, 22.579], [4.533, 3.178, 24.16], [5.151, 5.923, 14.624], [6.284, 4.472, 24.53], [6.184, 1.632, 19.232], [4.569, 4.254, 20.414], [0.926, 4.401, 20.367], [1.0, 2.842, 18.627], [8.032, 6.962, 22.768], [9.786, 0.594, 23.052], [6.284, 2.032, 24.581], [1.034, 8.429, 24.156], [6.284, 0.596, 23.053], [2.786, 7.279, 24.588], [9.783, 9.723, 24.527], [8.035, 1.713, 22.765], [2.95, 0.414, 20.9], [1.656, 3.971, 16.097], [1.036, 3.178, 24.158], [1.034, 4.434, 22.577], [2.011, 7.002, 16.127], [8.04, 4.082, 16.882], [4.521, 2.815, 18.924], [1.408, 8.48, 16.831], [0.88, 2.53, 16.6], [2.652, 3.152, 20.581], [5.18, 1.587, 12.676], [8.155, 5.401, 13.322], [6.257, 7.164, 18.398], [10.103, 7.681, 12.65], [9.772, 3.909, 16.899], [2.935, 5.214, 14.495], [6.126, 4.121, 13.469], [9.102, 6.764, 13.92], [2.746, 8.28, 20.779], [10.191, 6.095, 15.034], [2.725, 9.617, 16.464], [9.744, 8.358, 20.463], [4.435, 5.596, 18.904], [8.676, 0.217, 14.969], [8.545, 1.922, 13.022], [8.05, 8.862, 18.282], [1.371, 8.222, 18.608], [4.102, 2.93, 14.531], [-0.18, 9.054, 16.369], [5.742, 8.08, 14.195]]}, "run_times": ["melt and quench of 2 cells with the learned potential PET-MAD, 64 runs (170 atoms): 2,538 to 6,444 s each on 4 vCPUs (AMD EPYC, Intel Xeon).", "r²SCAN relaxation, 128 runs (170 atoms): 143 to 1,009 s each on 16 vCPUs (AMD EPYC, Intel Xeon).", "HSE06 single point, 4 runs (170 atoms): 505 to 1,265 s each on 16 vCPUs (AMD EPYC, Intel Xeon)."]}